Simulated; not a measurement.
{"material": "Pm-3m VIr₃(100) on P4/mmm BaNb₇O₉(001)", "family": "joints between two conductors", "design": {"substrate": "BaNb7O9", "film": "VIr3", "fit": 1}, "method": "One abrupt interface between two stoichiometric slabs in vacuum, at 0 K, with the film strained to the substrate. Indices are on the axes of each space group's standard setting. Each crystal was relaxed beforehand in r²SCAN+rVV10 in VASP. The learned potential PET-MAD ranked its faces and endings, and with D3 chose the arrangement, and but for magnetic metals and some other magnets set the film's thinning and inner displacements and each slab's far face, which DFT holds as they are. r²SCAN+rVV10 in our DFT code (PAW, 480 eV, dipole correction) relaxed up to 6 Å on each side of the interface, and the same atoms of each slab alone, for up to three pairs of endings. The values are those of the pair with the highest work of separation less the cost of its two cuts, which is the potential's less what the bare slabs gain in DFT.", "check_against_measurements": {"summary": "The works were compared with published values for 30 pairs. The 6 pairs of solid elements, whose values rest on estimated surface energies, were 0.27 J/m² off (root mean square), but the 24 of a metal on a carbide, nitride or boride, mostly measured as liquid drops and then raised by 28% (the median by which the solid metals' calculated surface energies exceed their liquids' measured surface tensions), were 1.3 J/m² too high on average, and their differences hardly beat predicting none (1.15 against 1.26 J/m²). The work functions of 41 faces, nearly all of elements, were 0.31 eV off, and 0.11 eV too low on average. Works between other compounds, and the distance, are unchecked. About a fifth of the library was added after this comparison: most of its magnets, ordered alloys and semimetals, every crystal of over 24 atoms, and those with Pr, Nd or a noble gas.", "properties": {"work of separation": {"bar": "missed, with an error in a change of 1.18 J/m², against a bar of 0.45 and 1.44 for predicting no change", "least_change_taken_as_resolved": "1.45 J/m²"}, "contact potential": {"bar": "missed, with an error in a change of 0.41 eV, against a bar of 0.30 and 0.82 for predicting no change", "least_change_taken_as_resolved": "0.45 eV"}}}, "warnings": ["Nothing tests how far the two crystals would react in time, or whether this interface could be grown. Other faces, endings or oxygen contents can give very different values."], "substrate": {"formula": "BaNb7O9", "space_group": "P4/mmm", "lattice_lengths_A": [4.191, 4.191, 12.408], "face": "(001)", "cells_in_the_ending": 1, "outer_planes_before_relaxing": "NbO₂, Nb₂O at 2.1 Å", "on_the_relaxed_bare_face": "each element's outermost atom lies at a depth of 0.0 Å for O, 0.1 Å for Nb and 10.2 Å for Ba", "bare_work_function_eV": 3.02}, "film": {"formula": "VIr3", "space_group": "Pm-3m", "lattice_lengths_A": [3.8, 3.8, 3.8], "face": "(100)", "cells_in_the_ending": 1, "outer_planes_before_relaxing": "VIr, Ir₂ at 1.9 Å", "on_the_relaxed_bare_face": "each element's outermost atom lies at a depth of 0.0 Å for Ir and 0.0 Å for V", "note": "The lattice lengths are the unstrained crystal's, and the bare levels the strained film's.", "bare_work_function_eV": 5.29}, "fit": "5 cells of VIr₃(100) on 4 of BaNb₇O₉(001), with [02-1] along [100], in 70.3 Å² and 148 atoms; the film is strained by −1.3% and −1.3% in the plane and +1.0% along its normal", "values": {"work_of_separation_J_per_m2": 2.13, "shortest_distance_across_A": 2.15, "contact_potential_eV": 2.27}, "standard_errors": {"work_of_separation_J_per_m2": 0.02, "contact_potential_eV": 0.05, "shortest_distance_across_A": 0.21}, "definitions": {"work_of_separation_J_per_m2": "The energy to part the interface into two relaxed slabs, with the film still strained.", "shortest_distance_across_A": "The shortest distance between an atom of the substrate and one of the film.", "contact_potential_eV": "The film's work function less the substrate's, on the bare faces that join.", "standard_errors": "Rough allowances for tied endings, a field in a slab, charge in r²SCAN's bands or a semimetal's gap on the k-mesh. They aren't statistical, and leave out the method's own error."}, "search": ["the learned potential PET-MAD, with D3's dispersion, relaxed 32 placings of 4 pairs of endings, and has a work of separation of 2.23 J/m² for this one", "BaNb₇O₉ ends, before relaxing and in one cell of its face, in NbO₂, Nb₂O at 2.1 Å", "VIr₃ ends, before relaxing and in one cell of its face, in VIr, Ir₂ at 1.9 Å"], "other_endings": ["in the same DFT with VIr₃ ending in Ir₂, VIr at 1.9 Å, which ranks 0.04 J/m² behind: contact potential +2.17 eV and work of separation 2.09 J/m², with a bare work function of 5.19 eV for VIr₃ and Ir–Nb nearest across (its joined cell's furthest atom, of Nb, moved 0.55 Å)", "in the same DFT with BaNb₇O₉ ending in BaO, NbO₂ at 2.0 Å and VIr₃ ending in Ir₂, VIr at 1.9 Å, which ranks 0.76 J/m² behind: contact potential +3.99 eV and work of separation 1.39 J/m², with a bare work function of 1.21 eV for BaNb₇O₉, a bare work function of 5.19 eV for VIr₃ and Ir–Ba nearest across (its joined cell's furthest atom, of Ba, moved 0.22 Å)", "another pair of endings ties with the first, in this ranking or in the potential's alone, so its values could have come first"], "bonding": "shortest distance across 2.15 Å (V–O, the film's atom first); contacts within 1.17 times their covalent radii and 0.7 Å of both atoms' shortest: V–O 5.7 per nm² at 2.15 Å, Ir–O 5.7 per nm² at 2.33–2.34 Å, Ir–Nb 7.1 per nm² at 2.47–2.78 Å, V–Nb 7.1 per nm² at 2.59–2.82 Å", "structure": {"cell_A": [[8.382, 0.0, 0.0], [0.0, 8.382, 0.0], [0.0, 0.0, 40.32]], "symbols": "Ba O O O Nb Nb Nb O Nb O O O Nb Nb Nb O O Ba O O O Nb Nb Nb O Nb O O O Nb Nb Nb O O Ba O O O Nb Nb Nb O Nb O O O Nb Nb Nb O O Ba O O O Nb Nb Nb O Nb O O O Nb Nb Nb O O Ir Ir V Ir Ir Ir V Ir Ir Ir V Ir Ir Ir V Ir Ir Ir V Ir Ir Ir V Ir Ir Ir V Ir Ir Ir V Ir Ir Ir V Ir Ir Ir V Ir Ir Ir V Ir Ir Ir V Ir Ir Ir V Ir Ir Ir V Ir Ir Ir V Ir Ir Ir V Ir Ir Ir V Ir Ir Ir V Ir Ir Ir V Ir Ir Ir V Ir", "substrate_atoms": 68, "positions_from_the_learned_potential_A": [[0.0, 0.0, 7.34], [2.09, 2.1, 7.24], [8.38, 2.1, 9.17], [2.09, 0.0, 9.17], [2.1, 2.1, 9.28], [8.38, 2.09, 11.28], [2.1, 8.38, 11.28], [0.0, 8.38, 11.36], [2.1, 2.1, 13.33], [0.0, 2.09, 13.4], [2.1, 0.0, 13.43], [0.02, 0.01, 15.47], [8.3, 2.07, 15.52], [2.15, 8.31, 15.56], [2.1, 2.09, 17.75], [8.38, 1.89, 17.57], [2.47, 0.02, 17.66], [0.0, 4.19, 7.34], [2.09, 6.29, 7.24], [8.38, 6.29, 9.17], [2.09, 4.19, 9.17], [2.1, 6.29, 9.28], [8.38, 6.28, 11.28], [2.1, 4.19, 11.28], [0.0, 4.19, 11.36], [2.1, 6.29, 13.54], [0.0, 6.3, 13.43], [2.08, 4.19, 13.43], [8.37, 4.21, 15.46], [0.07, 6.34, 15.56], [2.05, 4.26, 15.56], [2.11, 6.29, 17.55], [8.37, 6.65, 17.67], [1.74, 4.17, 17.67], [4.19, 0.0, 7.34], [6.28, 2.1, 7.24], [4.19, 2.1, 9.17], [6.28, 0.0, 9.17], [6.29, 2.1, 9.28], [4.19, 2.09, 11.28], [6.29, 8.38, 11.28], [4.19, 8.38, 11.36], [6.29, 2.09, 13.5], [4.19, 2.1, 13.4], [6.28, 8.38, 13.4], [4.21, 8.37, 15.46], [4.29, 2.12, 15.52], [6.27, 0.09, 15.53], [6.29, 2.11, 17.61], [4.2, 2.31, 17.57], [6.08, 0.01, 17.58], [4.19, 4.19, 7.34], [6.28, 6.29, 7.24], [4.19, 6.29, 9.17], [6.28, 4.19, 9.17], [6.29, 6.29, 9.28], [4.19, 6.28, 11.28], [6.29, 4.19, 11.28], [4.19, 4.19, 11.36], [6.29, 6.29, 13.33], [4.19, 6.28, 13.43], [6.29, 4.19, 13.4], [4.18, 4.18, 15.46], [4.13, 6.24, 15.56], [6.32, 4.1, 15.52], [6.3, 6.28, 17.74], [4.23, 5.92, 17.66], [6.5, 4.19, 17.57], [2.12, 2.09, 33.08], [7.99, 2.93, 33.08], [1.28, 3.77, 31.33], [0.44, 1.26, 31.28], [2.12, 2.09, 29.35], [7.99, 2.93, 29.35], [1.28, 3.77, 27.45], [0.44, 1.26, 27.45], [2.12, 2.1, 25.53], [7.99, 2.93, 25.53], [1.31, 3.77, 23.65], [0.45, 1.27, 23.62], [2.12, 2.1, 21.6], [8.02, 2.95, 21.72], [1.34, 3.93, 19.69], [0.4, 1.31, 19.72], [3.8, 7.12, 33.08], [1.28, 7.96, 33.08], [2.96, 0.42, 31.33], [2.12, 6.29, 31.28], [3.8, 7.12, 29.35], [1.28, 7.96, 29.35], [2.96, 0.42, 27.45], [2.12, 6.29, 27.45], [3.8, 7.13, 25.53], [1.28, 7.96, 25.53], [2.94, 0.42, 23.66], [2.12, 6.29, 23.58], [3.86, 7.13, 21.69], [1.27, 8.02, 21.7], [2.89, 0.25, 19.69], [2.12, 6.29, 20.02], [7.15, 0.42, 33.08], [4.64, 1.26, 33.08], [6.31, 2.09, 31.33], [5.47, 7.96, 31.28], [7.15, 0.42, 29.35], [4.63, 1.26, 29.35], [6.31, 2.1, 27.45], [5.47, 7.96, 27.45], [7.15, 0.42, 25.53], [4.63, 1.26, 25.53], [6.31, 2.09, 23.61], [5.49, 7.96, 23.62], [7.16, 0.38, 21.72], [4.6, 1.24, 21.72], [6.32, 2.09, 20.19], [5.53, 8.01, 19.72], [0.45, 5.45, 33.08], [6.31, 6.29, 33.08], [7.99, 7.12, 31.33], [7.15, 4.61, 31.28], [0.44, 5.45, 29.35], [6.31, 6.29, 29.35], [7.99, 7.13, 27.45], [7.15, 4.61, 27.45], [0.44, 5.45, 25.53], [6.31, 6.29, 25.53], [7.99, 7.1, 23.65], [7.13, 4.62, 23.61], [0.38, 5.44, 21.7], [6.31, 6.29, 21.6], [8.15, 7.05, 19.69], [7.1, 4.56, 19.72], [5.47, 3.77, 33.08], [2.96, 4.61, 33.08], [4.64, 5.45, 31.33], [3.8, 2.93, 31.28], [5.47, 3.77, 29.35], [2.96, 4.61, 29.35], [4.63, 5.45, 27.45], [3.8, 2.93, 27.45], [5.47, 3.77, 25.53], [2.96, 4.61, 25.53], [4.64, 5.47, 23.66], [3.79, 2.92, 23.62], [5.45, 3.81, 21.72], [2.97, 4.55, 21.7], [4.47, 5.51, 19.68], [3.85, 2.88, 19.71]], "relaxed_positions_A": [[0.0, 0.0, 7.34], [2.09, 2.1, 7.24], [8.38, 2.1, 9.17], [2.09, 0.0, 9.17], [2.1, 2.1, 9.28], [8.38, 2.09, 11.28], [2.1, 8.38, 11.28], [0.0, 8.38, 11.36], [2.1, 2.09, 13.45], [-0.0, 2.08, 13.39], [2.11, -0.01, 13.42], [0.01, 0.01, 15.45], [8.36, 2.08, 15.51], [2.13, 8.36, 15.56], [2.09, 2.09, 17.71], [8.38, 1.92, 17.53], [2.41, 0.01, 17.63], [0.0, 4.19, 7.34], [2.09, 6.29, 7.24], [8.38, 6.29, 9.17], [2.09, 4.19, 9.17], [2.1, 6.29, 9.28], [8.38, 6.28, 11.28], [2.1, 4.19, 11.28], [0.0, 4.19, 11.36], [2.1, 6.28, 13.45], [0.0, 6.3, 13.42], [2.08, 4.19, 13.42], [8.37, 4.2, 15.45], [0.02, 6.32, 15.56], [2.06, 4.21, 15.56], [2.1, 6.28, 17.56], [8.38, 6.59, 17.63], [1.79, 4.18, 17.63], [4.19, 0.0, 7.34], [6.28, 2.1, 7.24], [4.19, 2.1, 9.17], [6.28, 0.0, 9.17], [6.29, 2.1, 9.28], [4.19, 2.09, 11.28], [6.29, 8.38, 11.28], [4.19, 8.38, 11.36], [6.29, 2.09, 13.46], [4.19, 2.11, 13.39], [6.28, 8.38, 13.39], [4.2, 8.37, 15.45], [4.21, 2.11, 15.51], [6.27, 0.02, 15.51], [6.29, 2.1, 17.58], [4.19, 2.28, 17.53], [6.1, -0.01, 17.53], [4.19, 4.19, 7.34], [6.28, 6.29, 7.24], [4.19, 6.29, 9.17], [6.28, 4.19, 9.17], [6.29, 6.29, 9.28], [4.19, 6.28, 11.28], [6.29, 4.19, 11.28], [4.19, 4.19, 11.36], [6.29, 6.29, 13.45], [4.19, 6.27, 13.42], [6.3, 4.19, 13.39], [4.18, 4.18, 15.44], [4.17, 6.25, 15.56], [6.3, 4.17, 15.51], [6.29, 6.28, 17.71], [4.2, 5.98, 17.63], [6.47, 4.19, 17.52], [2.1, 2.09, 33.1], [7.97, 2.93, 33.1], [1.26, 3.77, 31.35], [0.42, 1.25, 31.3], [2.1, 2.09, 29.37], [7.97, 2.93, 29.37], [1.26, 3.77, 27.47], [0.42, 1.26, 27.47], [2.1, 2.09, 25.55], [7.97, 2.93, 25.55], [1.27, 3.77, 23.68], [0.43, 1.27, 23.63], [2.1, 2.09, 21.65], [8.0, 2.95, 21.72], [1.35, 3.91, 19.72], [0.39, 1.3, 19.75], [3.78, 7.12, 33.1], [1.26, 7.96, 33.1], [2.94, 0.41, 31.35], [2.1, 6.28, 31.3], [3.78, 7.12, 29.37], [1.26, 7.96, 29.37], [2.94, 0.42, 27.47], [2.1, 6.28, 27.47], [3.78, 7.12, 25.55], [1.26, 7.96, 25.55], [2.93, 0.41, 23.68], [2.1, 6.28, 23.61], [3.83, 7.14, 21.7], [1.25, 8.01, 21.7], [2.85, 0.28, 19.72], [2.1, 6.28, 20.03], [7.13, 0.41, 33.1], [4.62, 1.25, 33.1], [6.29, 2.09, 31.35], [5.45, 7.96, 31.3], [7.13, 0.42, 29.37], [4.61, 1.26, 29.37], [6.29, 2.09, 27.47], [5.45, 7.96, 27.47], [7.13, 0.42, 25.55], [4.62, 1.26, 25.55], [6.29, 2.09, 23.64], [5.46, 7.95, 23.63], [7.14, 0.38, 21.72], [4.58, 1.24, 21.71], [6.29, 2.09, 20.17], [5.5, 8.0, 19.75], [0.43, 5.44, 33.1], [6.29, 6.28, 33.1], [7.97, 7.12, 31.35], [7.13, 4.61, 31.3], [0.42, 5.45, 29.37], [6.29, 6.28, 29.37], [7.97, 7.12, 27.47], [7.13, 4.61, 27.47], [0.42, 5.45, 25.55], [6.29, 6.28, 25.55], [7.97, 7.11, 23.68], [7.12, 4.62, 23.63], [0.37, 5.43, 21.7], [6.29, 6.29, 21.65], [8.11, 7.03, 19.72], [7.08, 4.57, 19.75], [5.46, 3.77, 33.1], [2.94, 4.61, 33.1], [4.62, 5.44, 31.35], [3.78, 2.93, 31.3], [5.45, 3.77, 29.37], [2.94, 4.61, 29.37], [4.62, 5.45, 27.47], [3.78, 2.93, 27.47], [5.45, 3.77, 25.55], [2.94, 4.61, 25.55], [4.61, 5.45, 23.68], [3.77, 2.92, 23.63], [5.44, 3.8, 21.71], [2.95, 4.56, 21.7], [4.47, 5.54, 19.72], [3.81, 2.88, 19.75]], "largest_force_eV_per_A": 0.058}, "run_times": ["structure search with the learned potential PET-MAD and D3 (148 atoms): 372 s on 16 vCPUs (AMD EPYC).", "r²SCAN+rVV10 relaxation of a slab in our DFT code, 7 runs (68 to 148 atoms): 96 to 729 s each on 16 vCPUs (AMD EPYC, Intel Xeon).", "r²SCAN+rVV10 single point of a slab in our DFT code, 7 runs (68 to 148 atoms): 44 to 454 s each on 16 vCPUs (Intel Xeon)."]}